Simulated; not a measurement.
{"material": "amorphous Nb₆₇Hf₂₃Pb₁₀ oxide", "family": "optical oxide films and glasses", "design": {"base": "Nb", "second": "Hf", "second_percent": 23, "third": "Pb", "third_percent": 10, "fourth": null, "fourth_percent": 0}, "nominal_atomic_percent": {"Hf": 7.11, "Nb": 20.71, "O": 69.09, "Pb": 3.09}, "method": "One cell of this glass, which learned potentials quenched from the melt and DFT then relaxed. One cell's values scatter about the glass's. Springs kept the hot anions from pairing. So fast a quench leaves more disorder than a real glass has, and the composition may really crystallise or unmix. VASP then calculated the cells in r²SCAN+rVV10 at one k-point, without spin. A cell counts as relaxed if no force is over 0.15 eV/Å. A learned potential proposes how the ions follow a strain or a field, and directions in which it slides are pinned. That can leave one cell's modulus a fifth too high. The moduli are Voigt's averages, an upper bound. Neighbours are counted within 1.32 times the cation's usual distance to its three nearest anions, and their means are over the cations. The mean bond length averages each kind of bond's median. The formation energy is from the elements' crystals and molecules, whose runs had their own cutoff and k-meshes, with no correction. The electrons' responses are plain r²SCAN's. The spectrum is of independent electrons on a finer mesh, with the empty bands raised by HSE06's shift. Tauc's line is fitted where α is 30,000 to 200,000 per cm, and no gap is given where it ends well below the cells' lowest transitions. The index is at 633 nm, from ε∞ in a finite field, with that spectrum's dispersion.", "check_against_measurements": {"summary": "Against measurements on dense films and bulk glasses of oxides and oxynitrides, this method's mean error, and its root-mean-square error in a change, were: density 1% low and 5% (45 cases); Young's modulus 18% low and 21% (29 cases); index 1% high and 3% (34 cases); dielectric constant κ 3% low and 37% (76 cases); Tauc gap 13% low and 23% (31 cases, and 1 with no value). Over amorphous materials of all sorts, they were 1% high and 2% for 50 bond lengths, and 1% high and 13% for 53 coordination numbers. No formation energy or thermal conductivity was compared.", "properties": {"density": {"bar": "met", "least_change_taken_as_resolved": "12%"}, "Young's modulus": {"bar": "missed, with an error in a change of 21% (23% among films), against a bar of 11% and 64% for predicting no change", "least_change_taken_as_resolved": "26%"}, "refractive index": {"bar": "missed, with an error in a change of 4.1% among films, against a bar of 3.5% and 19% for predicting no change", "least_change_taken_as_resolved": "7%"}, "dielectric constant κ": {"bar": "missed, with an error in a change of 37% (45% among films), against a bar of 15% and 90% for predicting no change", "least_change_taken_as_resolved": "57%"}, "Tauc gap": {"bar": "missed, with an error in a change of 23%, against a bar of 9% and 39% for predicting no change", "least_change_taken_as_resolved": "26%"}, "mean bond length": {"bar": "missed, with an error in a change of 2.7% among films, against a bar of 2% and 22% for predicting no change", "least_change_taken_as_resolved": "4%"}, "mean coordination number": {"bar": "missed, with an error in a change of 13% (15% among films), against a bar of 10% and 69% for predicting no change", "least_change_taken_as_resolved": "17%"}}}, "atoms_in_the_cell": {"Hf": 7, "Nb": 22, "O": 72, "Pb": 3}, "density_g_per_cm3": 5.488, "youngs_modulus_gpa": 59.74, "mean_coordination": 5.75, "mean_bond_length_angstrom": 2.072, "formation_energy_ev_per_atom": -2.933, "bulk_modulus_gpa": 53.52, "shear_modulus_gpa": 22.733, "failures": [], "structure_from_the_learned_potential": {"cubic_cell_side_angstrom": 11.621, "positions_angstrom": {"Hf": [[7.164, 8.973, 0.951], [6.181, 10.561, 6.191], [6.999, 8.053, 9.251], [2.607, 7.691, 5.027], [5.313, 3.225, 2.732], [6.525, 5.002, 7.664], [11.514, 8.147, 6.746]], "Nb": [[2.484, 5.155, 2.586], [6.519, 3.18, 10.776], [5.693, 6.441, 4.418], [1.466, 10.463, 2.528], [10.916, 11.126, 5.324], [1.146, 1.481, 11.519], [5.067, 1.999, 6.172], [3.0, 4.187, 10.496], [10.58, 7.563, 1.24], [3.654, 7.016, 8.721], [10.868, 5.82, 4.369], [9.152, 10.689, 8.296], [5.331, 6.214, 0.82], [9.649, 5.516, 7.562], [7.19, 11.579, 10.943], [2.589, 11.11, 5.683], [4.541, 9.501, 2.971], [4.485, 10.664, 8.826], [0.788, 11.047, 8.59], [8.698, 8.465, 4.398], [4.51, 0.447, 1.034], [8.437, 4.653, 1.752]], "O": [[3.063, 7.304, 7.025], [5.52, 4.242, 0.803], [6.08, 1.42, 0.465], [2.732, 11.287, 8.535], [9.946, 0.954, 5.277], [10.623, 4.77, 5.903], [1.772, 2.788, 10.104], [7.336, 3.415, 2.832], [0.318, 7.116, 0.035], [9.891, 7.278, 5.652], [0.634, 5.315, 3.074], [3.31, 1.244, 6.009], [3.058, 1.441, 0.407], [5.565, 10.364, 1.467], [9.598, 4.634, 3.436], [11.418, 2.575, 0.321], [10.724, 0.222, 8.357], [8.741, 8.953, 8.815], [5.188, 3.162, 4.736], [0.733, 6.895, 5.279], [5.499, 7.968, 1.97], [0.903, 0.002, 6.638], [3.132, 10.886, 3.907], [0.592, 9.254, 8.513], [6.888, 9.691, 10.583], [0.949, 0.269, 1.487], [10.058, 9.863, 4.21], [9.924, 4.35, 8.848], [5.468, 5.663, 6.036], [2.636, 8.649, 3.172], [10.183, 7.284, 3.144], [7.85, 11.303, 7.238], [5.528, 3.229, 7.48], [10.347, 9.847, 6.748], [3.175, 10.467, 1.498], [9.996, 5.669, 0.979], [4.667, 8.029, 4.563], [4.565, 3.228, 10.288], [5.273, 0.314, 7.744], [2.15, 4.568, 0.475], [4.967, 11.339, 10.49], [4.031, 10.179, 6.385], [6.81, 4.546, 9.624], [6.464, 7.379, 11.213], [1.474, 9.278, 5.788], [3.586, 8.711, 9.482], [0.336, 9.134, 1.817], [8.116, 4.483, 6.636], [8.162, 3.584, 0.238], [3.232, 3.525, 2.723], [4.249, 6.051, 10.87], [3.433, 6.5, 1.565], [7.105, 1.722, 9.864], [4.691, 1.267, 2.64], [7.586, 9.19, 5.664], [9.16, 8.366, 0.461], [5.481, 6.703, 8.495], [0.764, 0.004, 10.42], [7.484, 6.767, 4.361], [7.925, 8.932, 2.823], [8.797, 11.464, 9.991], [0.778, 11.354, 4.115], [7.929, 11.004, 0.859], [5.272, 5.35, 2.952], [6.352, 0.864, 5.483], [7.332, 6.058, 1.544], [5.894, 9.396, 8.098], [11.075, 6.71, 8.013], [2.998, 5.883, 4.243], [2.514, 5.493, 9.141], [8.029, 6.497, 8.22], [5.637, 10.297, 4.161]], "Pb": [[2.317, 8.129, 0.239], [8.591, 2.976, 4.925], [11.277, 4.69, 10.848]]}}, "structure_relaxed_by_dft": {"cubic_cell_side_angstrom": 11.531, "positions_angstrom": {"Hf": [[7.096, 8.896, 0.99], [6.159, 10.48, 6.18], [6.946, 7.97, 9.185], [2.597, 7.645, 5.01], [5.342, 3.033, 2.481], [6.45, 5.028, 7.476], [11.439, 8.044, 6.734]], "Nb": [[2.573, 5.058, 2.551], [6.45, 3.172, 10.599], [5.597, 6.411, 4.201], [1.396, 10.435, 2.593], [10.832, 11.043, 5.409], [1.018, 1.537, 11.514], [5.081, 2.016, 6.02], [2.949, 4.116, 10.384], [10.496, 7.567, 1.202], [3.594, 6.935, 8.712], [10.842, 5.716, 4.298], [9.117, 10.553, 8.342], [5.27, 6.148, 0.783], [9.572, 5.437, 7.444], [7.201, 11.506, 10.926], [2.568, 11.054, 5.709], [4.491, 9.463, 2.991], [4.484, 10.6, 8.796], [0.792, 10.979, 8.64], [8.669, 8.37, 4.391], [4.388, 0.425, 0.943], [8.424, 4.609, 1.657]], "O": [[2.963, 7.25, 7.021], [5.46, 4.203, 0.653], [5.955, 1.604, 0.572], [2.721, 11.216, 8.565], [9.783, 0.906, 5.334], [10.598, 4.677, 5.841], [1.649, 2.751, 10.03], [7.328, 3.356, 2.701], [0.318, 7.137, 11.53], [9.818, 7.149, 5.63], [0.738, 5.196, 3.07], [3.314, 1.269, 5.921], [2.972, 1.498, 0.412], [5.424, 10.168, 1.404], [9.578, 4.561, 3.347], [11.202, 2.648, 0.359], [10.642, 0.234, 8.286], [8.729, 8.814, 8.873], [5.292, 3.069, 4.533], [0.752, 6.815, 5.242], [5.529, 7.817, 2.108], [0.924, 0.026, 6.681], [3.092, 10.771, 3.923], [0.578, 9.189, 8.521], [6.851, 9.654, 10.521], [0.891, 0.38, 1.601], [10.089, 9.733, 4.257], [9.771, 4.263, 8.75], [5.408, 5.643, 5.833], [2.559, 8.582, 3.133], [10.159, 7.203, 3.115], [7.775, 11.171, 7.35], [5.48, 3.249, 7.327], [10.241, 9.71, 6.78], [3.061, 10.449, 1.494], [9.938, 5.674, 0.914], [4.632, 8.038, 4.558], [4.496, 3.149, 10.081], [5.23, 0.339, 7.71], [2.188, 4.478, 0.51], [4.946, 11.318, 10.484], [4.009, 10.101, 6.412], [6.729, 4.531, 9.436], [6.343, 7.361, 11.126], [1.442, 9.223, 5.777], [3.589, 8.652, 9.449], [0.274, 9.132, 1.81], [8.047, 4.48, 6.465], [8.12, 3.587, 0.118], [3.272, 3.408, 2.71], [4.178, 5.983, 10.692], [3.416, 6.488, 1.492], [7.054, 1.646, 9.787], [4.607, 1.103, 2.62], [7.559, 9.121, 5.647], [9.059, 8.334, 0.405], [5.409, 6.677, 8.357], [0.664, 0.005, 10.463], [7.399, 6.732, 4.243], [7.951, 8.906, 2.806], [8.851, 11.329, 10.078], [0.783, 11.351, 4.197], [7.793, 10.985, 1.008], [5.197, 5.207, 2.778], [6.434, 0.857, 5.498], [7.285, 6.0, 1.472], [5.873, 9.328, 8.06], [11.004, 6.602, 7.993], [3.114, 5.879, 4.183], [2.418, 5.398, 9.041], [7.956, 6.471, 8.076], [5.619, 10.274, 4.136]], "Pb": [[2.297, 8.185, 0.258], [8.482, 2.887, 4.812], [11.175, 4.718, 10.64]]}}, "run_times": ["melt and quench on the learned potential PET-MAD-S 1.6 (with VASP's single points, to correct its pressure), 6 runs (97 to 104 atoms): 8,377 to 9,387 s each on 4 vCPUs (AMD EPYC).", "r²SCAN+rVV10 relaxation in VASP, 6 runs (97 to 104 atoms): 499 to 1,018 s each on 16 vCPUs (AMD EPYC, Intel Xeon).", "r²SCAN response to a field in VASP, 4 runs (97 atoms): 2,263 to 5,903 s each on 16 vCPUs (AMD EPYC, Intel Xeon).", "r²SCAN+rVV10 force constants in VASP, 4 runs (97 atoms): 660 to 1,036 s each on 16 vCPUs (AMD EPYC, Intel Xeon).", "r²SCAN+rVV10 elastic constants in VASP, 6 runs (97 to 104 atoms): 1,184 to 2,268 s each on 16 vCPUs (AMD EPYC, Intel Xeon).", "HSE06 levels in VASP, 4 runs (97 atoms): 181 to 456 s each on 16 vCPUs (AMD EPYC, Intel Xeon).", "r²SCAN optical spectrum in VASP, 4 runs (97 atoms): 841 to 1,052 s each on 16 vCPUs (AMD EPYC, Intel Xeon).", "r²SCAN response to a field in VASP (again, by damped steps, as the Born charges had missed their sum rule), 3 runs (97 atoms): 4,401 to 7,169 s each on 16 vCPUs (AMD EPYC, Intel Xeon)."]}